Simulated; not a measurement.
{"formula": "Sc6MgIn5", "space_group": "Immm", "property": "electric field gradients and quadrupole couplings", "method": {"name": "r²SCAN", "program": "dft", "known_error": "In our tests on 74 crystals, 83 quadrupole couplings of various elements lay typically 10% from the measured ones, and within 25% four times in five, though small ones can be far off."}, "notes": ["The gradients are for atoms at rest. Vzz is the tensor's principal value of largest size. A coupling is the size of eQVzz/h, for the isotope's tabulated quadrupole moment Q (Stone, IAEA, INDC(NDS)-0833, 2021). A site's number counts its element's sites in the structure's order.", "Spin–orbit coupling is left out, which can move the gradients at and beside In. In our tests it moved some heavy elements' by next to nothing, and Bi's in Bi₂Se₃ by over half."], "caution": "Some of these results are doubtful; see the notes after them.", "structure": {"cell": {"a": 5.016, "b": 7.071, "c": 15.093}, "sites": [["Sc", "4g", 0, 0.2568, 0], ["Sc", "8l", 0, 0.2473, 0.331], ["Mg", "2b", 0, 0.5, 0.5], ["In", "2c", 0.5, 0.5, 0], ["In", "4i", 0, 0, 0.1577], ["In", "4j", 0.5, 0, 0.3327]], "relaxed_in": "r²SCAN", "starting_structure": "a calculated one from the Alexandria database"}, "values": {"sites": {"Sc1": {"Vzz_1e21_V_per_m2": 0.42, "asymmetry": 0.92, "isotope": "45Sc", "quadrupole_coupling_size_MHz": 2.26, "highest_NQR_line_MHz": 0.439}, "Sc2": {"Vzz_1e21_V_per_m2": 0.18, "asymmetry": 0.95, "isotope": "45Sc", "quadrupole_coupling_size_MHz": 0.982, "highest_NQR_line_MHz": 0.19}, "Mg": {"Vzz_1e21_V_per_m2": -0.06, "asymmetry": 0.51, "isotope": "25Mg", "quadrupole_coupling_size_MHz": 0.3, "highest_NQR_line_MHz": 0.086}, "In1": {"Vzz_1e21_V_per_m2": -4.8, "asymmetry": 0.58, "Vzz_axis": "along b", "isotope": "115In", "quadrupole_coupling_size_MHz": 89.6, "highest_NQR_line_MHz": 14.5}, "In2": {"Vzz_1e21_V_per_m2": 2.78, "asymmetry": 0.34, "Vzz_axis": "along b", "isotope": "115In", "quadrupole_coupling_size_MHz": 51.8, "highest_NQR_line_MHz": 8.55}, "In3": {"Vzz_1e21_V_per_m2": 0.73, "asymmetry": 0.18, "Vzz_axis": "along b", "isotope": "115In", "quadrupole_coupling_size_MHz": 13.7, "highest_NQR_line_MHz": 2.28}}}, "ground_state": {"method": "r²SCAN", "program": "dft", "energy_above_hull_meV_per_atom": 28, "magnetic_order": "none"}, "notes_on_the_results": {"notes": ["By Löwdin's projections, In1's p orbital along the axis of Vzz holds 1.08 electrons, and the two across it 0.84 each on average; In2's p orbital along the axis of Vzz holds 0.84 electrons, and the two across it 0.97 each on average; In3's p orbital along the axis of Vzz holds 0.84 electrons, and the two across it 0.86 each on average. These counts move charge from anions to cations, so they compare only between sites with like neighbours, and to about 0.03 electron. In our tests such counts followed large changes of a gradient, but not always those of about 10%.", "At Sc1, Sc2 and Mg, a coarser mesh of k-points may change the gradient by up to a quarter, or by 0.04 × 10²¹ V/m² where it is small.", "Where the asymmetry is near 1, Vzz's sign and axis say little.", "The remaining notes are on the crystal's structure and ground state.", "The crystal's relaxation began in space group C2/m with 12 atoms in the primitive cell, and ended within 0.03 Å of the higher symmetry of space group Immm."]}, "run_times": {"this_property": ["r²SCAN single point with electric field gradients, 2 runs (12 atoms): 12 s (320 k-points) and 23 s (784 k-points) on 16 vCPUs (AMD EPYC).", "r²SCAN single point (12 atoms, 320 k-points): 17 s on 16 vCPUs (AMD EPYC).", "Together these used 14 vCPU-minutes."]}}